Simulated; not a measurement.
{"formula": "SrZnSnSe4", "space_group": "Ama2", "property": "band gap", "method": {"name": "HSE06, without phonons or spin–orbit coupling, but for the values that name the coupling", "program": "dft", "known_error": "In our tests on 150 semiconductors to which it gave 1 to 4 eV, HSE06 missed the measured gap by 0.3 eV on average, and was up to about 1 eV too narrow in ionic ones."}, "notes": ["The change that spin–orbit coupling makes to the gap is from HSE06 made self-consistent with it.", "In our tests on 16 gaps under 4 eV, HSE06 with the coupling was 0.2 eV narrower than measured on average, and it can be 1 eV narrower in an ionic crystal.", "Coordinates of k are in the reciprocal axes of the conventional cell."], "structure": {"cell": {"a": 10.876, "b": 10.957, "c": 6.569}, "sites": [["Sr", "4a", 0, 0, 0], ["Zn", "4b", 0.25, 0.1503, 0.4306], ["Sn", "4b", 0.25, 0.2791, 0.9977], ["Se", "4b", 0.25, 0.0852, 0.7785], ["Se", "4b", 0.25, 0.4486, 0.7447], ["Se", "8c", 0.075, 0.2516, 0.2522]], "relaxed_in": "r²SCAN+rVV10", "starting_structure": "a calculated one, made by putting other elements into a structure from the Materials Project or the Crystallography Open Database and relaxing it with the learned potential PET-OMat"}, "values": {"band_gap_eV": 2.69, "gap_type": "indirect, but nearly direct", "valence_top_at": "Γ", "conduction_bottom_at": "zone-boundary point k = (0, 0.5, 0.5)", "least_direct_gap_eV": 2.7, "least_direct_gap_at": "Γ", "band_gap_with_spin_orbit_eV": 2.58, "gap_type_with_spin_orbit": "direct, or nearly so", "least_direct_gap_with_spin_orbit_eV": 2.58}, "measured": ["Measured on SrZnSnSe4 (orthorhombic): band gap 2.14 eV.", "Measured on SrZnSnSe4 (orthorhombic): band gap 1.82 eV."], "ground_state": {"method": "r²SCAN+rVV10", "program": "dft", "energy_above_hull_meV_per_atom": 12, "band_gap_eV": 2.11, "band_gap_with_spin_orbit_eV": 2.02, "magnetic_order": "none"}, "run_times": {"this_property": ["HSE06 single point with band energies (14 atoms, 32 k-points, bands at 2 k-points): 68 s on 16 vCPUs (Intel Xeon).", "HSE06 single point (14 atoms, 16 k-points): 24 s on 16 vCPUs (AMD EPYC).", "HSE06+SOC single point (14 atoms, 16 k-points): 2.2 min on 16 vCPUs (AMD EPYC).", "Together these used 60 vCPU-minutes."]}}